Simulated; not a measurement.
{"material": "Pm-3n Nb₃Ge(100) on P6₃/mcm Ta₅N₆(10-10)", "family": "joints between two conductors", "design": {"substrate": "Ta5N6", "film": "Nb3Ge", "fit": 1}, "method": "One abrupt interface between two stoichiometric slabs in vacuum, at 0 K, with the film strained to the substrate. Indices are on the axes of each space group's standard setting. Each crystal was relaxed beforehand in r²SCAN+rVV10 in VASP. The learned potential PET-MAD ranked its faces and endings, and with D3 chose the arrangement, and but for magnetic metals and some other magnets set the film's thinning and inner displacements and each slab's far face, which DFT holds as they are. r²SCAN+rVV10 in our DFT code (PAW, 480 eV, dipole correction) relaxed up to 6 Å on each side of the interface, and the same atoms of each slab alone, for up to three pairs of endings. The values are those of the pair with the highest work of separation less the cost of its two cuts, which is the potential's less what the bare slabs gain in DFT. A further search with PET-MAD and D3 then tried the film's other turns and mirror images, with the endings that had ranked first. The best placing of each was relaxed in the same way. They're ranked against single points of the first search's leading pair on that build, whose relaxed bare substrate they use where they share it. Another orientation is ranked by its joined cell's energy, as far as that holds with and without the change in the bare film's. A lead of under 0.05 J/m² counts as a tie, or under 0.2 where a cell has rearranged.", "check_against_measurements": {"summary": "The works were compared with published values for 30 pairs. The 6 pairs of solid elements, whose values rest on estimated surface energies, were 0.27 J/m² off (root mean square), but the 24 of a metal on a carbide, nitride or boride, mostly measured as liquid drops and then raised by 28% (the median by which the solid metals' calculated surface energies exceed their liquids' measured surface tensions), were 1.3 J/m² too high on average, and their differences hardly beat predicting none (1.15 against 1.26 J/m²). The work functions of 41 faces, nearly all of elements, were 0.31 eV off, and 0.11 eV too low on average. Works between other compounds, and the distance, are unchecked. About a fifth of the library was added after this comparison: most of its magnets, ordered alloys and semimetals, every crystal of over 24 atoms, and those with Pr, Nd or a noble gas.", "properties": {"work of separation": {"bar": "missed, with an error in a change of 1.18 J/m², against a bar of 0.45 and 1.44 for predicting no change", "least_change_taken_as_resolved": "1.45 J/m²"}, "contact potential": {"bar": "missed, with an error in a change of 0.41 eV, against a bar of 0.30 and 0.82 for predicting no change", "least_change_taken_as_resolved": "0.45 eV"}}}, "warnings": ["Nothing tests how far the two crystals would react in time, or whether this interface could be grown. Other faces, endings or oxygen contents can give very different values."], "caution": "Some of these results are doubtful; see the notes after them.", "substrate": {"formula": "Ta5N6", "space_group": "P6_3/mcm", "lattice_lengths_A": [5.175, 5.175, 10.404], "face": "(10-10)", "cells_in_the_ending": 1, "outer_planes_before_relaxing": "Ta₄N₄, Ta₄N₄ at 1.5 Å", "on_the_relaxed_bare_face": "each element's outermost atom lies at a depth of 0.0 Å for N and 0.1 Å for Ta", "bare_work_function_eV": 4.01}, "film": {"formula": "Nb3Ge", "space_group": "Pm-3n", "lattice_lengths_A": [5.134, 5.134, 5.134], "face": "(100)", "cells_in_the_ending": 1, "outer_planes_before_relaxing": "Nb, Nb₂Ge at 1.3 Å, Nb at 2.6 Å", "on_the_relaxed_bare_face": "each element's outermost atom lies at a depth of 0.0 Å for Nb and 1.2 Å for Ge", "note": "The lattice lengths are the unstrained crystal's, and the bare levels the strained film's.", "bare_work_function_eV": 3.7}, "fit": "2 cells of Nb₃Ge(100) on 1 of Ta₅N₆(10-10), with [001] along [1-210], in 53.8 Å² and 106 atoms; the film is strained by +1.3% and +0.8% in the plane and −0.6% along its normal", "values": {"work_of_separation_J_per_m2": 5.02, "shortest_distance_across_A": 2.12, "contact_potential_eV": -0.32}, "standard_errors": {}, "definitions": {"work_of_separation_J_per_m2": "The energy to part the interface into two relaxed slabs, with the film still strained.", "shortest_distance_across_A": "The shortest distance between an atom of the substrate and one of the film.", "contact_potential_eV": "The film's work function less the substrate's, on the bare faces that join."}, "search": ["the learned potential PET-MAD, with D3's dispersion, relaxed 48 placings of 6 pairs of endings in its first search and 32 more in its further one, and has a work of separation of 5.00 J/m² for the reported placing", "Ta₅N₆ ends, before relaxing and in one cell of its face, in Ta₄N₄, Ta₄N₄ at 1.5 Å", "Nb₃Ge ends, before relaxing and in one cell of its face, in Nb, Nb₂Ge at 1.3 Å, Nb at 2.6 Å"], "other_endings": ["in the same functional, on the earlier build, with the film's [010] along the substrate's [1-210], which ranks 0.29 J/m² behind: contact potential −0.33 eV and work of separation 4.74 J/m², with Nb–N nearest across (its joined cell's furthest atom, of Nb, moved 0.64 Å)", "in the same functional, on the earlier build, with Ta₅N₆ ending in TaN₂, Ta₄N₄ at 1.5 Å, Ta₄N₄ at 3.0 Å (the cut goes through a plane of Ta₂N₄, and leaves it partly filled, with TaN₂) and the film's [010] along the substrate's [1-210], which ranks 0.48 J/m² behind the reported endings in that orientation: contact potential −0.40 eV and work of separation 4.10 J/m², with a bare work function of 4.09 eV for Ta₅N₆ and Nb–N nearest across (its joined cell's furthest atom, of Nb, moved 0.54 Å)", "in the same functional, on the earlier build, with Ta₅N₆ ending in Ta₂N₄, Ta₄N₄ at 1.5 Å, Ta₄N₄ at 3.0 Å and the film's [010] along the substrate's [1-210], which ranks 0.55 J/m² behind the reported endings in that orientation: contact potential −0.43 eV and work of separation 4.14 J/m², with a bare work function of 4.12 eV for Ta₅N₆ and Nb–N nearest across (its joined cell's furthest atom, of Nb, moved 0.58 Å)"], "bonding": "shortest distance across 2.12 Å (Nb–N, the film's atom first); contacts within 1.17 times their covalent radii and 0.7 Å of both atoms' shortest: Nb–N 7.4 per nm² at 2.12 Å, Ge–Ta 3.7 per nm² at 2.94 Å, Nb–Ta 14.9 per nm² at 3.03–3.47 Å", "structure": {"cell_A": [[5.175, 0.0, 0.0], [0.0, 10.404, 0.0], [0.0, 0.0, 38.4]], "symbols": "Ta Ta N N N N Ta Ta Ta Ta N N N N N N N N Ta Ta Ta Ta Ta Ta N N N N Ta Ta Ta Ta N N N N N N N N Ta Ta Ta Ta Ta Ta N N N N Ta Ta Ta Ta N N N N N N N N Ta Ta Ta Ta Nb Nb Ge Nb Nb Nb Ge Nb Nb Nb Ge Nb Nb Nb Ge Nb Nb Nb Ge Nb Nb Nb Ge Nb Nb Nb Ge Nb Nb Nb Ge Nb Nb Nb Ge Nb Nb Nb Ge Nb", "substrate_atoms": 66, "positions_from_the_learned_potential_A": [[0.71, 7.8, 6.92], [4.46, 2.6, 6.91], [0.75, 3.9, 6.87], [4.42, 6.5, 6.87], [4.42, 9.1, 6.87], [0.76, 1.3, 6.87], [3.41, 7.8, 8.24], [1.76, 2.6, 8.23], [0.0, 0.0, 8.1], [5.17, 5.2, 8.1], [3.48, 3.93, 8.26], [1.7, 9.13, 8.26], [3.48, 1.27, 8.26], [1.7, 6.47, 8.26], [4.26, 6.47, 9.75], [0.92, 1.27, 9.75], [4.26, 9.13, 9.75], [0.92, 3.93, 9.75], [2.59, 0.0, 9.77], [2.59, 5.2, 9.77], [4.38, 2.6, 9.84], [0.8, 7.8, 9.84], [3.47, 7.8, 11.27], [1.71, 2.6, 11.27], [3.44, 3.94, 11.26], [1.74, 6.46, 11.26], [1.73, 9.15, 11.26], [3.44, 1.25, 11.27], [0.84, 7.8, 12.72], [4.34, 2.6, 12.72], [2.59, 0.0, 12.76], [2.59, 5.2, 12.76], [0.88, 3.94, 12.79], [4.29, 9.14, 12.79], [0.88, 1.26, 12.79], [4.29, 6.47, 12.79], [1.71, 6.47, 14.22], [3.47, 1.27, 14.22], [1.71, 9.14, 14.22], [3.47, 3.94, 14.22], [5.17, 0.0, 14.23], [5.17, 5.2, 14.23], [1.75, 2.6, 14.31], [3.42, 7.8, 14.31], [0.91, 7.8, 15.74], [4.27, 2.6, 15.74], [0.84, 3.93, 15.73], [4.34, 6.47, 15.74], [4.33, 9.13, 15.74], [0.84, 1.27, 15.74], [3.4, 7.81, 17.28], [1.77, 2.6, 17.28], [5.17, 10.4, 17.17], [5.17, 5.19, 17.16], [3.47, 3.92, 17.29], [1.7, 9.12, 17.29], [3.48, 1.29, 17.29], [1.7, 6.49, 17.29], [4.32, 6.44, 18.66], [0.86, 1.24, 18.66], [4.32, 9.16, 18.67], [0.86, 3.96, 18.67], [2.59, 10.4, 18.74], [2.58, 5.21, 18.74], [4.4, 2.6, 18.8], [0.78, 7.8, 18.8], [2.59, 3.95, 31.51], [2.59, 1.25, 31.51], [0.0, 2.6, 31.53], [0.0, 5.2, 30.55], [3.88, 2.6, 29.12], [1.3, 2.6, 29.12], [2.59, 5.2, 29.05], [0.0, 5.2, 27.87], [2.59, 3.9, 26.58], [2.59, 1.3, 26.58], [0.0, 2.6, 26.58], [0.0, 5.2, 25.3], [3.89, 2.6, 24.0], [1.32, 2.6, 24.06], [2.59, 5.2, 24.04], [0.0, 5.2, 22.76], [2.72, 3.92, 21.46], [2.73, 1.28, 21.47], [0.12, 2.6, 21.58], [5.17, 5.21, 20.13], [2.59, 9.16, 31.51], [2.59, 6.45, 31.51], [0.0, 7.8, 31.53], [0.0, 0.0, 30.55], [3.88, 7.8, 29.12], [1.3, 7.8, 29.12], [2.59, 10.4, 29.05], [0.0, 10.4, 27.87], [2.59, 9.1, 26.58], [2.59, 6.5, 26.58], [0.0, 7.8, 26.58], [0.0, 10.4, 25.3], [3.86, 7.8, 24.06], [1.29, 7.8, 24.0], [2.59, 10.4, 24.04], [0.0, 10.4, 22.76], [2.46, 9.12, 21.46], [2.46, 6.48, 21.47], [5.06, 7.8, 21.58], [0.01, 0.0, 20.13]], "relaxed_positions_A": [[0.71, 7.8, 6.92], [4.46, 2.6, 6.91], [0.75, 3.9, 6.87], [4.42, 6.5, 6.87], [4.42, 9.1, 6.87], [0.76, 1.3, 6.87], [3.41, 7.8, 8.24], [1.76, 2.6, 8.23], [0.0, 0.0, 8.1], [5.17, 5.2, 8.1], [3.48, 3.93, 8.26], [1.7, 9.13, 8.26], [3.48, 1.27, 8.26], [1.7, 6.47, 8.26], [4.26, 6.47, 9.75], [0.92, 1.27, 9.75], [4.26, 9.13, 9.75], [0.92, 3.93, 9.75], [2.59, 0.0, 9.77], [2.59, 5.2, 9.77], [4.38, 2.6, 9.84], [0.8, 7.8, 9.84], [3.47, 7.8, 11.27], [1.71, 2.6, 11.27], [3.44, 3.94, 11.26], [1.74, 6.46, 11.26], [1.73, 9.15, 11.26], [3.44, 1.25, 11.27], [0.84, 7.8, 12.72], [4.34, 2.6, 12.72], [2.59, 0.0, 12.76], [2.59, 5.2, 12.76], [0.88, 3.94, 12.79], [4.29, 9.14, 12.79], [0.88, 1.26, 12.79], [4.29, 6.47, 12.79], [1.7, 6.45, 14.22], [3.47, 1.25, 14.22], [1.7, 9.15, 14.22], [3.47, 3.95, 14.22], [5.18, -0.0, 14.28], [5.17, 5.2, 14.28], [1.75, 2.6, 14.3], [3.42, 7.8, 14.3], [0.91, 7.8, 15.75], [4.27, 2.6, 15.75], [0.84, 3.93, 15.73], [4.33, 6.48, 15.74], [4.33, 9.13, 15.73], [0.84, 1.27, 15.73], [3.4, 7.8, 17.25], [1.77, 2.6, 17.25], [5.17, 10.4, 17.21], [5.17, 5.2, 17.21], [3.47, 3.91, 17.3], [1.71, 9.11, 17.3], [3.47, 1.3, 17.3], [1.71, 6.5, 17.3], [4.3, 6.46, 18.66], [0.88, 1.26, 18.66], [4.29, 9.15, 18.66], [0.88, 3.94, 18.66], [2.59, 10.41, 18.78], [2.59, 5.21, 18.78], [4.42, 2.6, 18.82], [0.75, 7.8, 18.82], [2.59, 3.95, 31.56], [2.59, 1.25, 31.56], [0.0, 2.6, 31.59], [0.0, 5.2, 30.61], [3.88, 2.6, 29.17], [1.3, 2.6, 29.17], [2.59, 5.2, 29.1], [0.0, 5.2, 27.92], [2.59, 3.9, 26.63], [2.59, 1.3, 26.63], [0.0, 2.6, 26.63], [0.0, 5.2, 25.37], [3.88, 2.6, 24.04], [1.32, 2.6, 24.12], [2.59, 5.2, 24.1], [0.0, 5.2, 22.77], [2.73, 3.93, 21.54], [2.73, 1.27, 21.54], [0.14, 2.6, 21.61], [5.17, 5.2, 20.13], [2.59, 9.16, 31.56], [2.59, 6.45, 31.56], [0.0, 7.8, 31.59], [0.0, 0.0, 30.61], [3.88, 7.8, 29.17], [1.3, 7.8, 29.17], [2.59, 10.4, 29.1], [0.0, 10.4, 27.92], [2.59, 9.1, 26.63], [2.59, 6.5, 26.63], [0.0, 7.8, 26.63], [0.0, 10.4, 25.37], [3.86, 7.8, 24.12], [1.3, 7.8, 24.04], [2.59, 10.4, 24.1], [0.0, 10.4, 22.77], [2.44, 9.13, 21.54], [2.44, 6.47, 21.54], [5.04, 7.8, 21.61], [0.0, 0.0, 20.13]], "largest_force_eV_per_A": 0.073}, "notes_on_the_results": {"warnings": ["The comparison with measurements was made on an earlier build than this pair's runs, and wasn't repeated on theirs."]}, "run_times": ["structure search with the learned potential PET-MAD and D3 (106 atoms): 351 s on 16 vCPUs (AMD EPYC).", "r²SCAN+rVV10 relaxation of a slab in our DFT code, 7 runs (40 to 106 atoms): 86 to 623 s each on 16 vCPUs (Intel Xeon).", "r²SCAN+rVV10 single point of a slab in our DFT code, 7 runs (40 to 106 atoms): 58 to 466 s each on 16 vCPUs (AMD EPYC, Intel Xeon).", "structure search with the learned potential PET-MAD and D3 (106 atoms): 172 s on 16 vCPUs (Intel Xeon).", "r²SCAN+rVV10 single point of a slab in our DFT code, 2 runs (106 atoms): 411 to 519 s each on 16 vCPUs (Intel Xeon).", "r²SCAN+rVV10 single point of a slab in our DFT code, 3 runs (40 to 66 atoms): 58 to 316 s each on 8 vCPUs (AMD EPYC, Intel Xeon).", "r²SCAN+rVV10 relaxation of a slab in our DFT code (106 atoms): 331 s on 16 vCPUs (Intel Xeon).", "r²SCAN+rVV10 relaxation of a slab in our DFT code (40 atoms): 61 s on 8 vCPUs (AMD EPYC)."]}